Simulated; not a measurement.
{"formula": "Ag2BeGeS4", "space_group": "I-4", "property": "second-order optical susceptibility", "method": {"name": "r²SCAN perturbation theory to third order, for the electrons at low frequency with the ions held", "program": "The DFT code, with our own scripts for the figures over directions", "known_error": "In our tests on 17 crystals with gaps over 1.5 eV in r²SCAN, a main entry was typically 15% from the one measured with infrared light and at worst 3 times it, in NaNO₂, and small entries were far rougher."}, "notes": ["The response has local fields but no excitons, and keeps r²SCAN's own gap, which is about 2.0 eV on its k-mesh, though a mesh can miss the band edges.", "d is half of χ⁽²⁾, in Voigt's notation with x, y and z along a, b and c. Symmetry, and Kleinman's at low frequency, gives the entries that aren't listed, and all change sign in the inverted crystal.", "A powder's d is Kurtz and Perry's root mean square over orientations, which ignores phase matching. The largest d is a size, without its sign.", "Miller's ratio is the powder's d over the cube of the mean linear susceptibility.", "The remaining notes are on the crystal's structure and ground state.", "r²SCAN puts Cu's and Ag's filled d levels too high, so such a compound's gap is typically 0.6 to 1.1 eV too narrow, and can close."], "caution": "Some of these results are doubtful; see the notes after them.", "structure": {"cell": {"a": 5.668, "c": 9.839}, "sites": [["Ag", "2a", 0, 0, 0], ["Ag", "2c", 0, 0.5, 0.25], ["Be", "2b", 0, 0, 0.5], ["Ge", "2d", 0, 0.5, 0.75], ["S", "8g", 0.1941, 0.2425, 0.6193]], "relaxed_in": "r²SCAN", "starting_structure": "a calculated one, made by putting other elements into a structure from the Materials Project or the Crystallography Open Database and relaxing it with the learned potential PET-OMat"}, "values": {"powder_d_pm_per_V": 23.9, "largest_d_with_pump_and_harmonic_polarised_alike_pm_per_V": 32.7, "light_polarised_for_that_d": "at θ = 55° from z and φ = 24° from x", "d_pm_per_V": {"d14": 21.1, "d31": 18.9}, "refractive_indices_for_light_polarised": {"across c": 2.566, "along c": 2.491}, "miller_ratio_pm_per_V": 0.147}, "ground_state": {"method": "r²SCAN", "program": "dft", "energy_above_hull_meV_per_atom": 0, "magnetic_order": "none"}, "notes_on_the_results": {"notes": ["The k-points, the basis and the real-space grids leave an error of up to about 10% of the largest entry of χ⁽²⁾. That is the program's own bound, whose part from the k-points was 2 to 25 times the true error in our tests."]}, "run_times": {"this_property": ["r²SCAN DFPT Raman tensors and χ⁽²⁾ with their ground state (8 atoms, 4×4×4 k-mesh, 6×6×6 k-mesh for the field's response in a reduced basis): 6.5 min on 16 vCPUs (AMD EPYC)."]}}